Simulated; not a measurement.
{"formula": "KNaBiCl6", "space_group": "P312", "property": "relaxed structure and formation energy", "method": {"name": "r²SCAN+rVV10", "program": "dft"}, "notes": ["A learned potential took the relaxation's first steps, and DFT finished it. No distortion of lower symmetry was looked for, except any that an order of spins or orbitals brings, so the crystal may be unstable against one.", "The values with spin–orbit coupling rest on a further run, with no atom moved and the spins started along c. All the others leave it out. In our tests on four compounds of Pb, formation energies lay 0.12 eV per atom below measured enthalpies on average without the coupling, and 0.03 below with it.", "Without spin–orbit coupling, which lowers free atoms of Tl, Pb, Bi and Po, the cohesive energy is too high.", "The formation energy is relative to bcc K, bcc Na, rhombohedral Bi and Cl₂ molecules.", "Our list of phases has no other structure of this formula, so none was compared.", "Its gap is called direct or indirect in the zone of the magnetic cell, which is twice as large as the crystal's primitive cell and folds its bands.", "r²SCAN+rVV10 can choose the wrong magnetic order, or give one to a crystal that really has none."], "caution": "Some of these results are doubtful; see the notes after them.", "values": {"formation_energy_eV_per_atom": -1.506, "energy_above_hull_meV_per_atom": 84, "cohesive_energy_eV_per_atom": 2.89, "band_gap_eV": 0.35, "gap_is_direct": false, "least_direct_gap_eV": 0.42, "density_g_per_cm3": 2.93, "volume_Å3_per_atom": 30.47, "magnetic_order": "antiferromagnetic", "kind_of_order_is_decided_in_this_method": true, "net_moment_μB_per_formula_unit": 0.0, "formation_energy_with_spin_orbit_eV_per_atom": -1.458, "band_gap_with_spin_orbit_eV": 0.35, "dimensions_of_bonding": 3, "is_polar": false, "nearest_neighbours_Å": {"Bi–Cl": 2.61, "Na–Cl": 2.76, "K–Cl": 3.1}, "neighbours": {"K": "6 Cl at 3.10 Å [KCl₆ octahedron]", "Na": "6 Cl at 2.76 Å [NaCl₆ octahedron, angles 80 to 95°]", "Bi": "6 Cl at 2.61 Å [BiCl₆ octahedron, angles 86 to 95°]", "Cl": "1 Bi at 2.61 Å, 1 Na at 2.76 Å and 1 K at 3.10 Å"}, "lowest_mixture_of_other_formulas": [{"formula": "K2BiCl5", "space_group": "Pnma", "share_of_atoms": 0.444, "formation_energy_eV_per_atom": -1.835, "structure_is_from": "Alexandria"}, {"formula": "NaBiCl4", "space_group": "P-1", "share_of_atoms": 0.333, "formation_energy_eV_per_atom": -1.537, "structure_is_from": "our own calculations"}, {"formula": "Cl2", "space_group": "Cmce", "share_of_atoms": 0.111, "formation_energy_eV_per_atom": -0.207, "structure_is_from": "the Materials Project"}, {"formula": "NaCl", "space_group": "Fm-3m", "share_of_atoms": 0.111, "formation_energy_eV_per_atom": -2.147, "structure_is_from": "the Materials Project"}], "energy_above_that_mixture_meV_per_atom": 84}, "structure": {"cell": {"a": 6.975, "c": 6.508}, "sites": [["K", "1a", 0, 0, 0], ["Na", "1d", "1/3", "2/3", 0.5], ["Bi", "1f", "2/3", "1/3", 0.5], ["Cl", "6l", 0.3747, 0.0157, 0.2678]], "relaxed_in": "r²SCAN+rVV10", "before_relaxation": {"source": "a calculated one from the Alexandria database", "space_group": "P312", "cell": {"a": 7.145, "c": 6.828}, "sites": [["K", "1a", 0, 0, 0], ["Na", "1d", "1/3", "2/3", 0.5], ["Bi", "1f", "2/3", "1/3", 0.5], ["Cl", "6l", 0.3768, 0.0201, 0.277]]}}, "notes_on_the_results": {"notes": ["The hull is built from a list of measured and predicted phases of these elements, in the same method. Most of those were relaxed by a learned potential and then loosely by DFT, which in a few left the potential's cell as it was. Unlike the crystal, the competing phases and elements weren't searched for opposed orders of spins that no one atom holds, which could lower some of them.", "Through its 6 Cl, Na shares edges with 3 Bi. Through its 6 Cl, Bi shares edges with 3 Na. That count leaves out K.", "Each spin is spread over several atoms or lies between them. The spin density's absolute value adds up to 1.10 μB per formula unit, and the moments within atomic spheres, without their signs, to 0.84. The state that counts as parallel spins has a net moment of 1.00 μB per formula unit.", "Spin–orbit coupling changes the gap by at most a third, and on average narrows the direct gaps by under a third of the least one, so the bands are taken not to be inverted by it.", "In r²SCAN+rVV10, a gap as narrow as this crystal's is often half the real one, or less.", "By the formula's charges, its Bi has a partly filled s shell, so in the real crystal those ions may split into two valences, and have no moments. In our tests the lowest forms of BaBiO₃, SrBiO₃ and BiO₂ had two Bi sites and no moments."], "on_the_method": {"known_error": "On compounds with a large volume per atom in our tests, it missed measured formation enthalpies by 0.06 eV per atom and volumes by 1.7% on average. Its competing phases and elements may have used any of our builds. Put on one zero, their energies agreed within 0.13 meV per atom in nine of ten, but about one magnetic run in fifty ended in another state."}}, "run_times": {"relaxation_and_ground_state": ["The learned potential PET-MAD, first guess at the structure, which DFT may not use (9 atoms): 16 s on 4 vCPUs (Intel Xeon).", "r²SCAN+rVV10 single point, 7 runs (9 atoms): from 12 s (81 k-points, light settings) to 34 s (150 k-points, spin-polarised) on 4 vCPUs (Intel Xeon), summing to 2.4 min.", "r²SCAN+rVV10 single point, 5 runs: from 11 s (18 atoms, 48 k-points, spin-polarised, light settings) to 23 s (9 atoms, 392 k-points, spin-polarised) on 16 vCPUs (Intel Xeon), summing to 82 s.", "r²SCAN+rVV10 relaxation (9 atoms, 80 k-points, spin-polarised, 6 steps): 23 s on 16 vCPUs (Intel Xeon).", "r²SCAN+rVV10 single point, 14 runs (spin-polarised): from 13 s (18 atoms, 32 k-points, light settings) to 6.8 min (18 atoms, 192 k-points) on 4 vCPUs (Intel Xeon), summing to 28 min.", "r²SCAN+rVV10 single point, 2 runs (18 atoms, 500 k-points, spin-polarised): 46 to 62 s each on 16 vCPUs (Intel Xeon).", "r²SCAN+rVV10 single point with band energies, 3 runs (18 atoms, spin-polarised): from 46 s (32 k-points, bands at 8 k-points) to 4.9 min (196 k-points, bands at 36 k-points) on 4 vCPUs (Intel Xeon), summing to 9.6 min.", "r²SCAN+rVV10+SOC single point with band energies (18 atoms, 32 k-points, bands at 8 k-points): 29 min on 4 vCPUs (Intel Xeon).", "r²SCAN+rVV10+SOC single point with band energies (18 atoms, 32 k-points, with a search for the band edges over many further k-points): 52 min on 16 vCPUs (Intel Xeon).", "Together these used 19 vCPU-hours."]}}